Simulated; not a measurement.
{"formula": "C8H7KO2S", "space_group": "P2_1/c", "property": "point defect", "of": {"defect": "N on O's site", "site": ["O", "4e", 0.2465, 0.0426, 0.3929]}, "method": {"name": "r²SCAN+rVV10 supercell at one k-point, searched from several starting structures in PBEsol, corrected for its size, and set against HSE06's band edges", "program": "VASP 6.6.1, with our DFT code for the band edges and the permittivity, and pydefect 0.10.1 for the correction", "known_error": "Twenty-four acceptors' levels were 0.26 eV from measured ones on average, and mostly too deep; formation energies were 0.5 eV off for Schottky and Frenkel pairs, nearly all in halides, and a like calculation of neutral oxygen vacancies was 0.8 eV off."}, "notes": ["Only the nearest neighbours are listed, so longer bonds may be left out.", "The remaining notes are on the crystal's structure and ground state.", "The gap in r²SCAN+rVV10 is typically 20 to 30% too narrow, by our tests."], "caution": "Some of these results are doubtful; see the notes after them.", "values": {"stable_charges": null, "transition_levels": null, "formation_energy_with_fermi_level_at_valence_band_top_eV": null, "formation_energy_with_fermi_level_in_mid_gap_eV": null}, "structure": {"cell": {"a": 14.976, "b": 6.944, "c": 8.187, "beta": 99.66}, "sites": [["K", "4e", 0.0609, 0.1117, 0.3023], ["H", "4e", 0.2411, 0.1126, 0.1519], ["H", "4e", 0.2604, 0.6414, 0.42], ["H", "4e", 0.3334, 0.5395, 0.7331], ["H", "4e", 0.3361, 0.2119, 0.2863], ["H", "4e", 0.4288, 0.6117, 0.4808], ["H", "4e", 0.4285, 0.0721, 0.4807], ["H", "4e", 0.5116, 0.504, 0.2582], ["C", "4e", 0.1495, 0.5791, 0.1306], ["C", "4e", 0.2508, 0.5606, 0.1667], ["C", "4e", 0.2933, 0.0852, 0.2587], ["C", "4e", 0.2983, 0.5967, 0.3246], ["C", "4e", 0.2979, 0.0017, 0.5421], ["C", "4e", 0.3923, 0.5782, 0.3583], ["C", "4e", 0.3918, 0.0221, 0.5756], ["C", "4e", 0.4385, 0.5195, 0.2335], ["O", "4e", 0.1034, 0.0613, 0.6615], ["O", "4e", 0.2465, 0.0426, 0.3929], ["S", "4e", 0.1057, 0.7093, 0.5422]], "relaxed_in": "r²SCAN+rVV10", "starting_structure": "a measured one from the Crystallography Open Database"}, "ground_state": {"method": "r²SCAN+rVV10", "program": "our DFT code", "energy_above_hull_meV_per_atom": 198, "magnetic_order": "none"}, "notes_on_the_results": {"notes": ["Charges from +1 to −1 were calculated, in a supercell of 152 atoms whose images lie 10.7 Å apart. There, at one mean-value k-point, away from Γ, VASP relaxed nine defect structures with PBEsol, and then, with r²SCAN+rVV10, the best at each charge that the defect held. A relaxation stops, often at its first step in the second functional, once it is predicted to gain under 4 meV more in the first or 8 meV in the second, and that gain is counted. One that runs out of steps may have up to 50 meV left. The size correction (after Kumagai and Oba) uses a static permittivity of 3.7 to 4.2 by axis. Of two sites it is on the one that is lowest at a charge of −1, by 1.14 eV in PBEsol. Its other charges were started only there, and on another site its levels may differ.", "The band edges are HSE06's, by our DFT code, 4.3 eV apart. Aligned by the mean electrostatic potential, HSE06's valence-band top lies 0.44 eV below r²SCAN+rVV10's, and its conduction-band bottom 0.45 eV above r²SCAN+rVV10's, whose gap is 3.42 eV with the supercell's settings. Unless it is said below, a deep level stays put while those edges move, so its depth changes by that edge's shift.", "The defect's levels aren't settled, since at a charge of +1 a run didn't finish or didn't settle.", "The study goes on without counting those runs of the defect, so none of the numbers below is settled. As the Fermi level rises through the gap, the defect's charge goes from 0 to −1. (0/−1) lies 2.42 eV above the valence-band top and 1.89 eV below the conduction-band bottom. A missing state could only deepen the acceptor level.", "At a charge of −1, it has 2 C at 1.33 to 1.44 Å, where O had 2 C at 1.36 to 1.43 Å. At a charge of 0, with one unpaired electron and 35% of the atoms' spin on one N, it has 2 C at 1.35 to 1.44 Å, where O had 2 C at 1.36 to 1.43 Å.", "Formation energy, not settled: 1.18 eV with the Fermi level in mid-gap (1.18 eV at the valence-band top and −0.72 eV at the conduction-band bottom), with chemical potentials, counted from the elements at 0 K, of −1.03 eV for N and −2.56 eV for O, in equilibrium with elemental C, N₂ gas at 1000 K and 1 bar, solid CH₄ from the Materials Project and solid H₂O from the Materials Project. By these energies the crystal can't form from H₂ and O₂ at 1000 K and 1 bar (−0.71 eV for H and −1.10 eV for O), so, of the growths that its competing phases allow, the one that needs the least of those gases is taken, whether or not it is the best. Where the energy is below zero, the defect would form until it had moved the Fermi level. These energies put the crystal 198 meV per atom above its competing phases of other formulas, so it is taken as level with them, which narrows the chemical potentials' range or fixes them.", "At a charge of −1 the defect can capture a hole from the valence-band top, which frees 2.42 eV. Its luminescence isn't settled, since its levels aren't, so these numbers are only for information. The atoms then move, by 1.5 amu^½ Å in mass-weighted distance, and give 0.33 eV to phonons, so the emission peaks at 2.09 eV. Of that relaxation, 0.15 eV is the correction for the cell's size, mostly for the ions' polarisation beyond it. The motion and its forces are only those within the cell. By the forces that set off that motion, the phonons' mean energy is 93 meV, and so the Huang–Rhys factor is 3.5. That makes the band 0.41 eV wide at half its height in the cold, and 0.42 eV at 300 K. The two states' parabolas cross 3.3 eV up, which is the classical barrier to capture without light. Any error in HSE06's gap passes into these energies.", "At a charge of +1 at least one starting structure didn't settle, or rearranged the whole cell, and is left out.", "The remaining notes are on the crystal's structure and ground state.", "Its volume ends 6% smaller than in the measured structure from which it began. The calculation leaves out thermal and zero-point expansion."]}, "run_times": {"this_property": ["Our DFT code, r²SCAN single point, 2 runs (76 atoms): 9 s (12 k-points) and 20 s (48 k-points) on 16 vCPUs (AMD EPYC).", "Our DFT code, r²SCAN single point with band energies, 4 runs (76 atoms): from 10 s (24 k-points, bands at 4 k-points) to 27 s (12 k-points, bands at 44 k-points) on 16 vCPUs, summing to 70 s.", "Our DFT code, HSE06 single point with band energies (76 atoms, 9 k-points, bands at 4 k-points): 2.1 min on 32 vCPUs (AMD EPYC).", "Our DFT code, r²SCAN DFPT Γ-point phonons, permittivity and Born charges with their ground state (76 atoms, 12 k-points, further k-points of its own for the field's response): 3.1 min on 16 vCPUs (AMD EPYC).", "pydefect, finite-size charge corrections, 9 runs: 2 to 5 s each on 4 vCPUs, summing to 26 s.", "Its runs, timed or not, include those on the perfect crystal, and any on an element, but not those behind its hull of competing phases."]}}